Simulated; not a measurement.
{"formula": "HfZrGa6", "space_group": "P4/mmm", "property": "optical response and colour of a metal", "method": {"name": "r²SCAN", "program": "dft", "known_error": "In our tests on 21 metals, its reflectance near 633 nm missed the measured one by 4 percentage points in the median, but by 19 to 28 in copper, TiN and AuAl₂, and in an earlier test by 38 in VN."}, "notes": ["The spectrum is that of independent particles, without local fields or spin–orbit coupling. The free electrons' damping isn't calculated, but taken as 0.1 eV. The transitions between bands are smeared by 0.1 eV, and their lifetimes, which would smooth peaks and dips, are left out.", "A reflectance is a flat surface's at normal incidence, and the colour is that of its mirror reflection in daylight. They and ε are means over polarisations. The film is free-standing and has that mean ε, and the sunlight is AM1.5G. The sphere is far smaller than the wavelength, and a value for a range is a mean over photon energy. The dip is the lowest clear local minimum from 390 to 750 nm, and its place is only rough.", "The lowest plasmon is taken as the first energy at which ε₁ rises through zero with an ε₂ under 2, or under 5 if that zero is sharp. The strongest peak of energy loss can lie far higher. Over 8 eV ε₁ often grazes zero, so the plasmon can be many eV wide, and another zero could have counted. Its energy hasn't been tested against measurement."], "structure": {"cell": {"a": 4.067, "c": 8.217}, "sites": [["Hf", "1a", 0, 0, 0], ["Zr", "1b", 0, 0, 0.5], ["Ga", "1c", 0.5, 0.5, 0], ["Ga", "1d", 0.5, 0.5, 0.5], ["Ga", "4i", 0, 0.5, 0.2478]], "relaxed_in": "r²SCAN", "starting_structure": "a calculated one from the Alexandria database"}, "values": {"unscreened_plasma_energy_of_free_electrons_eV": 7.68, "polarisation_of_plasmon_and_onset": "none, as they are those of the mean ε", "lowest_plasmon_eV": 15.17, "interband_onset_eV": null, "reflectance_percent": {"450 nm": 61, "550 nm": 55, "633 nm": 62, "650 nm": 64}, "permittivity_at_633_nm": {"ε1": -7.9, "ε2": 16}, "dip_in_reflectance": {"wavelength_nm": 540, "reflectance_percent": 55}, "interband_ε2": {"0.5 eV": 62, "0.75 eV": 48, "1 eV": 38, "1.25 eV": 29, "1.5 eV": 20, "2 eV": 16, "3 eV": 16, "5 eV": 12}, "plasmonic_quality_−ε1/ε2_at_633_nm": 0.49, "colour_CIELAB": {"L*": 80, "a*": 5, "b*": -3, "C*": 5}, "sunlight_absorbed_by_an_opaque_piece_percent": 29, "daylight_through_a_10_nm_film_percent": 24, "width_of_hyperbolic_range_eV": 0.0, "absorption_of_a_small_sphere_in_water_um2_per_um3": {"400 to 700 nm": 14, "700 to 1350 nm": 3.1}, "mean_interband_ε2_from_800_to_2500_nm": 38}, "ground_state": {"method": "r²SCAN", "program": "dft", "energy_above_hull_meV_per_atom": 47, "magnetic_order": "none"}, "notes_on_the_results": {"notes": ["With the transitions between bands, the lowest plasmon lies at 15.17 eV, where the mean ε₁ rises through zero and ε₂, with the free electrons' part, is 0.26.", "Up to 8 eV, the mean ε₂ of the transitions between bands has a local peak of 21 at 2.6 eV. It is already over 1 at 0.3 eV, the lowest energy that is looked at, so no onset is given. A clear window, in which it stays under 1 just above the plasmon, is looked for only where the plasmon lies under 5 eV.", "The absorption of a small sphere of it in water has no strong, clear peak between 0.5 and 5 eV, but rises to 43 μm² per μm³ by 5 eV. The sphere's plasmon needs ε₁ near −3.5 and a small ε₂."]}, "run_times": {"this_property": ["r²SCAN single point with independent-particle optics (8 atoms, 432 k-points, 111 bands, k·p interpolation between the k-points): 1.9 min on 4 vCPUs (AMD EPYC)."]}}